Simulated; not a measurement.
{"formula": "CsCrP2Se2S5", "space_group": "C2", "property": "band gap", "method": {"name": "HSE06, without phonons or spin–orbit coupling", "program": "dft", "known_error": "In our tests on 44 magnetic insulators of 3d metals, HSE06 missed the measured gap, mostly an edge of absorption, by 0.7 eV on average, and was usually too wide."}, "notes": ["Whether the gap is direct is judged in the zone of the magnetic cell, which is twice as large as the crystal's primitive cell and folds its bands.", "HSE06 can open a false gap in a magnetic chalcogenide, pnictide or intermetallic compound of V, Cr, Fe, Co or Ni that is really a metal, or make a real gap far too wide: in one of our tests three times the measured one.", "Excitations within a partly filled d shell can absorb light far below this gap.", "The remaining notes are on the crystal's structure and ground state.", "r²SCAN+rVV10 can choose the wrong magnetic order, or give one to a crystal that really has none."], "values": {"band_gap_eV": 2.81, "gap_type": "indirect", "least_direct_gap_eV": 2.88}, "structure": {"cell": {"a": 8.761, "b": 9.71, "c": 6.742, "beta": 97.43}, "sites": [["Cs", "2a", 0, 0, 0], ["Cr", "2b", 0, 0.604, 0.5], ["P", "4c", 0.1984, 0.259, 0.5752], ["Se", "4c", 0.1572, 0.6297, 0.2119], ["S", "2b", 0, 0.13, 0.5], ["S", "4c", 0.1411, 0.4329, 0.7112], ["S", "4c", 0.1817, 0.7735, 0.6608]], "relaxed_in": "r²SCAN+rVV10", "starting_structure": "a calculated one from the Open Quantum Materials Database"}, "ground_state": {"method": "r²SCAN+rVV10", "program": "dft", "energy_above_hull_meV_per_atom": 3, "band_gap_eV": 1.96, "magnetic_order": "antiferromagnetic"}, "run_times": {"this_property": ["HSE06 single point with band energies (22 atoms, 16 k-points, bands at 6 k-points, spin-polarised): 59 s on 32 vCPUs (Intel Xeon)."]}}